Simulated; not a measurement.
{"formula": "LuCu4Al", "space_group": "Cmmm", "property": "plasma frequency and Fermi velocity", "method": {"name": "r²SCAN", "program": "The DFT code and BoltzTraP2 26.3.1", "known_error": "In our tests on 28 metals, its plasma frequencies missed the measured ones by 13% in the median and were mostly too high, most of all in the magnets Fe and FeSn, at 1.7 and 2.6 times the measured."}, "notes": ["BoltzTraP2 interpolated the bands from 978 irreducible k-points. The sums over the Fermi surface are at 300 K, without spin–orbit coupling. The plasma frequency is Drude's, unscreened. All electrons are taken to have one mean free path λ, which isn't calculated. Correlations that make electrons heavier are left out."], "values": {"plasma_frequency_eV": 6.5, "rms_fermi_velocity_1e5_m_per_s": 7.22, "resistivity_times_mean_free_path_1e-16_ohm_m2": 8.9, "lowest_plasma_frequency_eV": 5.84, "highest_plasma_frequency_eV": 6.96, "resistivity_times_mean_free_path_along_best_axis_1e-16_ohm_m2": 7.8, "resistivity_times_mean_free_path_along_worst_axis_1e-16_ohm_m2": 10.8}, "structure": {"cell": {"a": 5.009, "b": 8.556, "c": 4.096}, "sites": [["Lu", "2a", 0, 0, 0], ["Cu", "4f", 0.25, 0.25, 0.5], ["Cu", "4i", 0, 0.3325, 0], ["Al", "2c", 0.5, 0, 0.5]], "relaxed_in": "r²SCAN", "starting_structure": "a calculated one, made by putting other elements into a structure from the Materials Project or the Crystallography Open Database and relaxing it with the learned potential PET-OMat"}, "ground_state": {"method": "r²SCAN", "program": "dft", "energy_above_hull_meV_per_atom": 0, "magnetic_order": "none"}, "notes_on_the_results": {"notes": ["The plasma frequency is 6.96 eV along c, 6.66 along b and 5.84 along a, with a root mean square of 6.50. On their own k-mesh, these sums have 0.45 states per eV and atom at the Fermi level.", "The resistivity times λ is 7.80 × 10⁻¹⁶ Ω m² along c, 8.62 along b and 10.8 along a, with a harmonic mean of 8.90."]}, "run_times": {"this_property": ["r²SCAN single point with band energies, 3 runs (6 atoms, 504 k-points): from 25 s (bands at 320 k-points) to 41 s (bands at 150 k-points) on 4 vCPUs (Intel Xeon), summing to 1.7 min.", "r²SCAN single point with band energies, 2 runs (6 atoms, 504 k-points): 4 s (bands at 381 k-points) and 15 s (bands at 978 k-points) on 16 vCPUs.", "BoltzTraP2, band interpolation and Boltzmann transport, 3 runs (6 atoms, 4 bands): from 11 s (381 irreducible k-points) to 19 s (978 irreducible k-points) on 4 vCPUs (AMD EPYC), summing to 42 s.", "Together these used 15 vCPU-minutes."]}}